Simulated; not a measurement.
{"formula": "Cs2SnCl6", "space_group": "Fm-3m", "property": "Mössbauer parameters", "of": {"nucleus": "119Sn"}, "method": {"name": "r²SCAN+rVV10", "program": "dft", "known_error": "In our tests its isomer shifts missed 27 measured ones by 0.12 mm/s on average, and its splittings were typically a quarter off, and too large for tin(II)."}, "notes": ["The parameters are for atoms at rest. Velocities are for the γ ray of 23.87 keV.", "The isomer shift is against CaSnO₃ or SnO₂, from the density at the nucleus by a straight line that is fitted to the measured shifts of 27 sites. How well it ranks similar crystals hasn't been tested.", "The values leave out spin–orbit coupling.", "The remaining notes are on the crystal's structure and ground state.", "The gap of a halide in r²SCAN+rVV10 is typically 25 to 35% too narrow, by our tests."], "structure": {"cell": {"a": 10.284}, "sites": [["Cs", "8c", 0.25, 0.25, 0.25], ["Sn", "4a", 0, 0, 0], ["Cl", "24e", 0.2384, 0, 0]], "relaxed_in": "r²SCAN+rVV10", "starting_structure": "a measured one from the Crystallography Open Database"}, "values": {"sites": {"Sn": {"isomer_shift_mm_per_s": 0.67, "quadrupole_splitting_mm_per_s": 0}}}, "measured": ["The measured isomer shift of its Sn atoms is 0.46 mm/s, against SnO₂, by Mössbauer spectroscopy, on a powder (Dalpian et al., arXiv:1705.01565, 2017)."], "ground_state": {"method": "r²SCAN+rVV10", "program": "dft", "energy_above_hull_meV_per_atom": 0, "magnetic_order": "none"}, "notes_on_the_results": {"notes": ["By Löwdin's projections, Sn's valence shell holds 1.04 s and 1.78 p electrons. These counts move charge from anions to cations, so they compare only between sites with like neighbours, and to about 0.03 electron. In a few test crystals an s electron was worth about +3.6 mm/s of shift, and a p electron −0.4."]}, "run_times": {"this_property": ["r²SCAN+rVV10 single point with electric field gradients (9 atoms, 5×5×5 k-mesh): 9 s on 4 vCPUs (AMD EPYC).", "r²SCAN+rVV10 single point (9 atoms, 5×5×5 k-mesh): 9 s on 4 vCPUs (AMD EPYC).", "Together these used 72 vCPU-seconds."]}}